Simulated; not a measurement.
{"series": "Wet etching by NH₃, with 3 further water molecules: Si–OSi(OH)₃, with OH or CH₃ on the centre", "what_changes": "the number of CH₃ groups on the centre", "about": "These values are gathered from the members' own records, and the series may have further members that aren't given here. A pair of members is compared in the methods that have both. The methods disagree on it if two put it in opposite orders, each by more than any stated margin, and it's otherwise too close to tell if one is within that margin. Signs are counted likewise. A percentage is null where the mean size is within the margin. Agreement between methods doesn't show that they're right.", "quantities": [{"quantity": "the free-energy barrier at 25 °C, in kJ/mol, as the largest rise from the separate reactants, their complex or an intermediate", "methods_and_checks": ["Each cluster is a free molecule, whose name gives the bond that breaks after a dash, or as atoms 1 and 2 of its SMILES, and one step's rate isn't a film's etch rate. The functionals' values are def2-TZVPD single points by PySCF 2.15.1, in SMD water unless another continuum is named, on B3LYP-D4's structures, which a learned potential proposed, and with B3LYP-D4's vibrations. Any CCSD(T) is Psi4 1.11's DLPNO, with MP2's correction to the basis limit and ωB97M-V's solvation. The separate reactants are the cluster alone, and the etchant with its waters, each at 1 mol/L but for water, which is pure. Every method's barrier is along the path whose top is the lowest found by ωB97M-V, though it may start from a minimum beside that path, and every method's highest free energy is on that same path, which needn't be the lowest by the other methods. These calculations missed their check against measurements. ωB97M-V's barriers are 13 kJ/mol (17%) off on average for molecules in water, and order 49 of 53 clearly different pairs rightly, but its differences are about as far off as the measured ones are large. Against films' etch rates it's 27 kJ/mol (30%) off for Si, Ge and their compounds, and 44 (54%) too low for metals' oxides. It orders only 24 of 35 clear pairs of films rightly, and wrongly makes nitride faster than silica in dilute HF, and Ge slower than Si in H₂O₂."], "members": [{"member": "Si(OH)₃–OSi(OH)₃", "note": "Associative.", "ωB97M-V": 100.2, "PBE0-D3(BJ)": 92.2, "r²SCAN-D4": 88.1, "LC-ωPBE-D3(BJ)": 100.0, "ωB97M-V in C-PCM": 100.1}, {"member": "Si(CH₃)₃–OSi(OH)₃", "note": "Direct.", "ωB97M-V": 108.9, "PBE0-D3(BJ)": 107.6, "r²SCAN-D4": 104.6, "LC-ωPBE-D3(BJ)": 108.6, "ωB97M-V in C-PCM": 124.1}], "agreement": {"margin": 4.0, "all methods": {"on_each_member's_sign": {"agree": 2, "disagree": 0}, "on_each_pair's_order": {"agree": 1, "disagree": 0}}, "PBE0-D3(BJ) against ωB97M-V": {"on_each_member's_sign": {"agree": 2, "disagree": 0}, "on_each_pair's_order": {"agree": 1, "disagree": 0}, "mean_difference": -4.65, "mean_absolute_difference_as_percent_of_the_mean_size": 4.4, "mean_absolute_difference_in_changes_between_members_as_percent_of_their_mean_size": 77.0}, "r²SCAN-D4 against ωB97M-V": {"on_each_member's_sign": {"agree": 2, "disagree": 0}, "on_each_pair's_order": {"agree": 1, "disagree": 0}, "mean_difference": -8.2, "mean_absolute_difference_as_percent_of_the_mean_size": 7.8, "mean_absolute_difference_in_changes_between_members_as_percent_of_their_mean_size": 89.7}, "LC-ωPBE-D3(BJ) against ωB97M-V": {"on_each_member's_sign": {"agree": 2, "disagree": 0}, "on_each_pair's_order": {"agree": 1, "disagree": 0}, "mean_difference": -0.25, "mean_absolute_difference_as_percent_of_the_mean_size": 0.2, "mean_absolute_difference_in_changes_between_members_as_percent_of_their_mean_size": 1.1}, "ωB97M-V in C-PCM against ωB97M-V": {"on_each_member's_sign": {"agree": 2, "disagree": 0}, "on_each_pair's_order": {"agree": 1, "disagree": 0}, "mean_difference": 7.55, "mean_absolute_difference_as_percent_of_the_mean_size": 7.3, "mean_absolute_difference_in_changes_between_members_as_percent_of_their_mean_size": 175.9}}}, {"quantity": "the path's highest free energy above the separate reactants at 25 °C, in kJ/mol", "methods_and_checks": ["Each cluster is a free molecule, whose name gives the bond that breaks after a dash, or as atoms 1 and 2 of its SMILES, and one step's rate isn't a film's etch rate. The functionals' values are def2-TZVPD single points by PySCF 2.15.1, in SMD water unless another continuum is named, on B3LYP-D4's structures, which a learned potential proposed, and with B3LYP-D4's vibrations. Any CCSD(T) is Psi4 1.11's DLPNO, with MP2's correction to the basis limit and ωB97M-V's solvation. The separate reactants are the cluster alone, and the etchant with its waters, each at 1 mol/L but for water, which is pure. Every method's barrier is along the path whose top is the lowest found by ωB97M-V, though it may start from a minimum beside that path, and every method's highest free energy is on that same path, which needn't be the lowest by the other methods. These calculations missed their check against measurements. ωB97M-V's barriers are 13 kJ/mol (17%) off on average for molecules in water, and order 49 of 53 clearly different pairs rightly, but its differences are about as far off as the measured ones are large. Against films' etch rates it's 27 kJ/mol (30%) off for Si, Ge and their compounds, and 44 (54%) too low for metals' oxides. It orders only 24 of 35 clear pairs of films rightly, and wrongly makes nitride faster than silica in dilute HF, and Ge slower than Si in H₂O₂."], "members": [{"member": "Si(OH)₃–OSi(OH)₃", "ωB97M-V": 100.2, "PBE0-D3(BJ)": 92.2, "r²SCAN-D4": 85.2, "LC-ωPBE-D3(BJ)": 100.0, "ωB97M-V in C-PCM": 100.1}, {"member": "Si(CH₃)₃–OSi(OH)₃", "ωB97M-V": 108.9, "PBE0-D3(BJ)": 107.6, "r²SCAN-D4": 104.6, "LC-ωPBE-D3(BJ)": 108.6, "ωB97M-V in C-PCM": 124.1}], "agreement": {"margin": 4.0, "all methods": {"on_each_member's_sign": {"agree": 2, "disagree": 0}, "on_each_pair's_order": {"agree": 1, "disagree": 0}}, "PBE0-D3(BJ) against ωB97M-V": {"on_each_member's_sign": {"agree": 2, "disagree": 0}, "on_each_pair's_order": {"agree": 1, "disagree": 0}, "mean_difference": -4.65, "mean_absolute_difference_as_percent_of_the_mean_size": 4.4, "mean_absolute_difference_in_changes_between_members_as_percent_of_their_mean_size": 77.0}, "r²SCAN-D4 against ωB97M-V": {"on_each_member's_sign": {"agree": 2, "disagree": 0}, "on_each_pair's_order": {"agree": 1, "disagree": 0}, "mean_difference": -9.65, "mean_absolute_difference_as_percent_of_the_mean_size": 9.2, "mean_absolute_difference_in_changes_between_members_as_percent_of_their_mean_size": 123.0}, "LC-ωPBE-D3(BJ) against ωB97M-V": {"on_each_member's_sign": {"agree": 2, "disagree": 0}, "on_each_pair's_order": {"agree": 1, "disagree": 0}, "mean_difference": -0.25, "mean_absolute_difference_as_percent_of_the_mean_size": 0.2, "mean_absolute_difference_in_changes_between_members_as_percent_of_their_mean_size": 1.1}, "ωB97M-V in C-PCM against ωB97M-V": {"on_each_member's_sign": {"agree": 2, "disagree": 0}, "on_each_pair's_order": {"agree": 1, "disagree": 0}, "mean_difference": 7.55, "mean_absolute_difference_as_percent_of_the_mean_size": 7.3, "mean_absolute_difference_in_changes_between_members_as_percent_of_their_mean_size": 175.9}}}, {"quantity": "the free energy of the whole reaction with the neutral reagent, between separate molecules with no explicit water at 25 °C, in kJ/mol", "methods_and_checks": ["Each cluster is a free molecule, whose name gives the bond that breaks after a dash, or as atoms 1 and 2 of its SMILES, and one step's rate isn't a film's etch rate. The functionals' values are def2-TZVPD single points by PySCF 2.15.1, in SMD water unless another continuum is named, on B3LYP-D4's structures, which a learned potential proposed, and with B3LYP-D4's vibrations. Any CCSD(T) is Psi4 1.11's DLPNO, with MP2's correction to the basis limit and ωB97M-V's solvation. The separate reactants are the cluster alone, and the etchant with its waters, each at 1 mol/L but for water, which is pure.", "Against eight measured equilibria, ωB97M-V's net reactions are 28 kJ/mol (109%) too favourable for the four in which HF replaces a borate's OH, and 6 (47%) off on average for the rest."], "members": [{"member": "Si(OH)₃–OSi(OH)₃", "ωB97M-V": 44.4, "PBE0-D3(BJ)": 42.4, "r²SCAN-D4": 46.5, "LC-ωPBE-D3(BJ)": 43.0, "CCSD(T)": 46.6, "ωB97M-V in C-PCM": 51.0}, {"member": "Si(CH₃)₃–OSi(OH)₃", "ωB97M-V": 57.7, "PBE0-D3(BJ)": 55.5, "r²SCAN-D4": 58.8, "LC-ωPBE-D3(BJ)": 57.9, "CCSD(T)": 57.8, "ωB97M-V in C-PCM": 61.6}], "agreement": {"margin": 4.0, "all methods": {"on_each_member's_sign": {"agree": 2, "disagree": 0}, "on_each_pair's_order": {"agree": 1, "disagree": 0}}, "PBE0-D3(BJ) against ωB97M-V": {"on_each_member's_sign": {"agree": 2, "disagree": 0}, "on_each_pair's_order": {"agree": 1, "disagree": 0}, "mean_difference": -2.1, "mean_absolute_difference_as_percent_of_the_mean_size": 4.1, "mean_absolute_difference_in_changes_between_members_as_percent_of_their_mean_size": 1.5}, "r²SCAN-D4 against ωB97M-V": {"on_each_member's_sign": {"agree": 2, "disagree": 0}, "on_each_pair's_order": {"agree": 1, "disagree": 0}, "mean_difference": 1.6, "mean_absolute_difference_as_percent_of_the_mean_size": 3.1, "mean_absolute_difference_in_changes_between_members_as_percent_of_their_mean_size": 7.5}, "LC-ωPBE-D3(BJ) against ωB97M-V": {"on_each_member's_sign": {"agree": 2, "disagree": 0}, "on_each_pair's_order": {"agree": 1, "disagree": 0}, "mean_difference": -0.6, "mean_absolute_difference_as_percent_of_the_mean_size": 1.6, "mean_absolute_difference_in_changes_between_members_as_percent_of_their_mean_size": 12.0}, "CCSD(T) against ωB97M-V": {"on_each_member's_sign": {"agree": 2, "disagree": 0}, "on_each_pair's_order": {"agree": 1, "disagree": 0}, "mean_difference": 1.15, "mean_absolute_difference_as_percent_of_the_mean_size": 2.3, "mean_absolute_difference_in_changes_between_members_as_percent_of_their_mean_size": 15.8}, "ωB97M-V in C-PCM against ωB97M-V": {"on_each_member's_sign": {"agree": 2, "disagree": 0}, "on_each_pair's_order": {"agree": 1, "disagree": 0}, "mean_difference": 5.25, "mean_absolute_difference_as_percent_of_the_mean_size": 10.3, "mean_absolute_difference_in_changes_between_members_as_percent_of_their_mean_size": 20.3}}}]}